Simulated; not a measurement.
{"formula": "K3Eu(AsO4)2", "space_group": "P2_1/m", "property": "magnetic ground state among collinear orders", "method": {"name": "r²SCAN", "program": "dft", "known_error": "On compounds whose moments are Eu's in our tests, it told rightly whether a magnet has a net moment or is an antiferromagnet in 40 of 65, gave a net moment to 25 of the 51 antiferromagnets, and gave moments to all 6 that have no magnetic order. Its competing phases and elements may have used any of our builds. Put on one zero, their energies agreed within 0.13 meV per atom in nine of ten, but about one magnetic run in fifty ended in another state."}, "notes": ["The moments are spins alone, and a site's is that within a sphere whose radius is about 0.4 of its atom's shortest bond.", "r²SCAN puts Eu's filled 4f levels too high, which narrows the gap of a compound of divalent Eu or closes it, and its volume can be 5% too small. It also binds trivalent Eu too weakly, by about 0.6 eV for each Eu atom beyond its usual error, in our test against measurement.", "Beside the open 4f shell of trivalent Ce, Eu or Yb, the gap in r²SCAN usually opens at the 4f levels, and was 4 to 8 times too narrow in our tests on five oxides."], "caution": "Some of these results are doubtful; see the notes after them.", "values": {"magnetic_order": "ferromagnetic", "kind_of_order_is_decided_in_this_method": false, "net_moment_μB_per_formula_unit": 6.0, "magnetisation_T": 0.32, "site_moments_μB": {"Eu": 5.96}, "list_of_orders": [{"order": "parallel spins", "energy_meV_per_magnetic_atom": 0}, {"order": "spins opposed in none of the Eu–Eu pairs at 5.15 Å, none at 6.31 Å and all at 7.53 Å", "energy_meV_per_magnetic_atom": 0.0}, {"order": "spins opposed in all of the Eu–Eu pairs at 5.15 Å, none at 6.31 Å and none at 7.53 Å", "energy_meV_per_magnetic_atom": 0.5}, {"order": "spins opposed in all of the Eu–Eu pairs at 5.15 Å, none at 6.31 Å and all at 7.53 Å", "energy_meV_per_magnetic_atom": 0.5}]}, "structure": {"cell": {"a": 7.526, "b": 5.898, "c": 9.788, "beta": 91.14}, "sites": [["K", "2e", 0.0052, 0.25, 0.1937], ["K", "2e", 0.308, 0.25, 0.9181], ["K", "2e", 0.8647, 0.25, 0.5861], ["Eu", "2e", 0.5091, 0.25, 0.2849], ["As", "2e", 0.3144, 0.25, 0.5731], ["As", "2e", 0.7412, 0.25, 0.9109], ["O", "2e", 0.2027, 0.25, 0.4213], ["O", "2e", 0.5304, 0.25, 0.5312], ["O", "2e", 0.674, 0.25, 0.0751], ["O", "2e", 0.9619, 0.25, 0.8987], ["O", "4f", 0.2624, 0.0184, 0.6668], ["O", "4f", 0.3431, 0.5157, 0.1673]], "relaxed_in": "r²SCAN", "starting_structure": "a guess, made by putting other elements into another crystal's structure, and relaxing or resizing it with learned potentials"}, "ground_state": {"method": "r²SCAN", "program": "dft", "energy_above_hull_meV_per_atom": 0}, "notes_on_the_results": {"notes": ["By their coarse meshes of k-points, the list's energies can be several meV off.", "The lowest orders that were compared lie within 1 meV per magnetic atom of each other, so in this method the crystal would order only below about 10 K, if at all, unless other pairs of spins couple more strongly.", "The crystal's relaxation moved far from the starting structure.", "Its Eu has a moment of about 6 μB, which marks it as trivalent, or nearly so. The real trivalent ion has no moment in its ground state, since its orbital moment, which is left out here, cancels its spin. r²SCAN also puts its one empty majority-spin 4f level at or just above the Fermi level, which closes any real gap or makes it far too narrow.", "The magnetic order is undecided, since the lowest states are too close to rank with confidence. One of them has opposed spins and no net moment, and the values are for another.", "This is the lowest state found from ten collinear starts. The list's distances and energies, per Eu, are from rougher runs with fewer k-points, on the structure relaxed from parallel spins. With the full k-points, and relaxed only where that promised a gain, the best other state lies within 0.1 meV per Eu of it. In the rougher runs, an opposed order at +0.6 meV per Eu has a gap in r²SCAN that is 0.13 eV wider than parallel spins'. The list leaves out further states, from +0.6 up."]}}